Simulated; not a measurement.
{"formula": "LaScNi2Al4", "space_group": "Amm2", "property": "electric field gradients and quadrupole couplings", "method": {"name": "r²SCAN", "program": "our DFT code", "known_error": "In our tests on 74 crystals, 83 quadrupole couplings of various elements lay typically 10% from the measured ones, and within 25% four times in five, though small ones can be far off."}, "notes": ["The gradients are for atoms at rest. Vzz is the tensor's principal value of largest size. A coupling is the size of eQVzz/h, for the isotope's tabulated quadrupole moment Q (Stone, IAEA, INDC(NDS)-0833, 2021). A site's number counts its element's sites in the structure's order."], "caution": "Some of these results are doubtful; see the notes after them.", "values": {"sites": {"La": {"Vzz_1e21_V_per_m2": 7.81, "asymmetry": 0.2, "isotope": "139La", "quadrupole_coupling_size_MHz": 38.9, "highest_NQR_line_MHz": 8.3}, "Sc": {"Vzz_1e21_V_per_m2": -4.03, "asymmetry": 0.51, "isotope": "45Sc", "quadrupole_coupling_size_MHz": 21.5, "highest_NQR_line_MHz": 4.47}, "Ni1": {"Vzz_1e21_V_per_m2": -2.71, "asymmetry": 0.13, "isotope": "61Ni", "quadrupole_coupling_size_MHz": 10.6, "highest_NQR_line_MHz": 5.33}, "Ni2": {"Vzz_1e21_V_per_m2": 2.08, "asymmetry": 0.42, "isotope": "61Ni", "quadrupole_coupling_size_MHz": 8.15, "highest_NQR_line_MHz": 4.19}, "Al1": {"Vzz_1e21_V_per_m2": 1.54, "asymmetry": 0.41, "Vzz_axis": "at 74° to its shortest bond (to Ni)", "isotope": "27Al", "quadrupole_coupling_size_MHz": 5.48, "highest_NQR_line_MHz": 1.59}, "Al2": {"Vzz_1e21_V_per_m2": 2.75, "asymmetry": 0.04, "Vzz_axis": "along c", "isotope": "27Al", "quadrupole_coupling_size_MHz": 9.74, "highest_NQR_line_MHz": 2.92}}}, "structure": {"cell": {"a": 6.927, "b": 4.058, "c": 10.14}, "sites": [["La", "2a", 0, 0, 0], ["Sc", "2b", 0.5, 0, 0.1143], ["Ni", "2a", 0, 0, 0.2761], ["Ni", "2b", 0.5, 0, 0.8461], ["Al", "4c", 0.2081, 0, 0.7164], ["Al", "4c", 0.3135, 0, 0.3928]], "relaxed_in": "r²SCAN", "starting_structure": "a calculated one from the Open Quantum Materials Database"}, "ground_state": {"method": "r²SCAN", "program": "our DFT code", "energy_above_hull_meV_per_atom": 71, "magnetic_order": "none"}, "notes_on_the_results": {"notes": ["By Löwdin's projections, Al1's p orbital along the axis of Vzz holds 0.76 electrons, and the two across it 0.82 each on average; Al2's p orbital along the axis of Vzz holds 0.76 electrons, and the two across it 0.83 each on average. These counts move charge from anions to cations, so they compare only between sites with like neighbours, and to about 0.03 electron. In our tests an imbalance of under 0.2 electron followed the gradient poorly.", "The gradient at Ni1 and Ni2 is less sure than the known error says. In our repeats of gradients over 0.3 × 10²¹ V/m² that passed our other checks, our DFT code's and VASP's sizes differed by over a quarter at 17 of 48 sites of Ni and 12 of 44 of Ir, against 4% of all others.", "At La, Sc, Ni1 and Ni2, a coarser mesh of k-points may change the gradient by up to a quarter, or by 0.04 × 10²¹ V/m² where it is small."]}, "run_times": {"this_property": ["Our DFT code, r²SCAN single point with electric field gradients, 2 runs (8 atoms): 18 s (1,344 k-points) and 49 s (2,880 k-points) on 16 vCPUs (AMD EPYC).", "Our DFT code, r²SCAN single point (8 atoms, 600 k-points): 43 s on 4 vCPUs (AMD EPYC).", "Together these used 21 vCPU-minutes."]}}